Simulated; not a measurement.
{"formula": "AgBi5Se8", "space_group": "F-43m", "property": "effective masses", "method": {"name": "r²SCAN+rVV10 without spin–orbit coupling or phonons, as the bare bands' conductivity masses, averaged over each edge's carriers at 300 K", "program": "The DFT code and BoltzTraP2 26.3.1", "known_error": "Without spin–orbit coupling, masses in compounds of Tl, Pb, Bi, Po or At can be far off, and in our tests on two lead chalcogenides were about four times the measured ones or more."}, "notes": ["The distance to the next band is the least at one k-point, among the states within 0.1 eV of the edge.", "Spin–orbit coupling on its heavy atoms can change the masses markedly.", "Coordinates of k are in the reciprocal axes of the conventional cell.", "The remaining notes are on the crystal's structure and ground state.", "r²SCAN+rVV10 puts Cu's and Ag's filled d levels too high, so such a compound's gap is typically 0.6 to 1.1 eV too narrow, and can close.", "With spin–orbit coupling a gap in r²SCAN+rVV10 is usually too narrow, so it needn't be nearer the real one than the gap without."], "caution": "Some of these results are doubtful; see the notes after them.", "values": {"electron_mass_mₑ": 0.31, "electron_density_of_states_mass_mₑ": 0.98, "effective_density_of_conduction_states_at_300_K_per_cm3": 2.4e+19, "conduction_bottom_at": "L", "distance_to_the_next_conduction_band_eV": 0.39, "hole_mass_mₑ": 2.1, "hole_density_of_states_mass_mₑ": 7.9, "effective_density_of_valence_states_at_300_K_per_cm3": 5.6e+20, "valence_top_at": "near k = (0.63, 0.6, 0)", "distance_to_the_next_valence_band_eV": 0.06}, "structure": {"cell": {"a": 12.026}, "sites": [["Ag", "4a", 0, 0, 0], ["Bi", "4c", 0.25, 0.25, 0.25], ["Bi", "16e", 0.6299, 0.6299, 0.6299], ["Se", "16e", 0.3832, 0.3832, 0.3832], ["Se", "16e", 0.8711, 0.8711, 0.8711]], "relaxed_in": "r²SCAN+rVV10", "starting_structure": "a calculated one from the Alexandria database"}, "ground_state": {"method": "r²SCAN+rVV10", "program": "dft", "energy_above_hull_meV_per_atom": 69, "magnetic_order": "none"}, "notes_on_the_results": {"notes": ["With spin–orbit coupling the conduction bottom is at Γ, so the electrons' masses may differ from these."]}, "run_times": {"this_property": ["r²SCAN+rVV10 single point with band energies, 2 runs (14 atoms, 3×3×3 k-mesh): 9 s (bands at 1 k-point) and 19 s (bands at 10 k-points) on 4 vCPUs (AMD EPYC).", "r²SCAN+rVV10 single point with band energies, 5 runs (14 atoms, 3×3×3 k-mesh): from 28 s (bands at 98 k-points) to 73 s (bands at 320 k-points) on 16 vCPUs (AMD EPYC), summing to 3.8 min.", "BoltzTraP2, band interpolation and Boltzmann transport (14 atoms, 7 bands, 349 irreducible k-points): 8 s on 4 vCPUs (AMD EPYC).", "Together these used 64 vCPU-minutes."]}}